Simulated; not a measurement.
{"material": "amorphous C₅₇Si₃₂H₁₁ at 2.362 g/cm³", "nominal_atomic_percent": {"C": 57.0, "H": 11.0, "Si": 32.0}, "how_its_cells_were_made": "Learned potentials (NEPs) cooled 6 melts of about 109 atoms (starting temperature 3500 to 4000 K) at 7.7 to 33 K/ps, at the stated density. Of several coolings of each, the amorphous one of lowest energy was annealed by the learned potential PET-MAD. The amorphous ones were 4 from NEP89 and 2 from the NEP fitted to PBEsol. VASP, in r²SCAN+rVV10 without spin, then relaxed each glass's atoms at 0 K. Springs hindered gas molecules from forming while it was hot. The density is an input. So fast a quench leaves far more dangling bonds than a real film has, and the composition may really crystallise or unmix.", "cell": "Number 1 of 6. One cell's values scatter about the glass's.", "atoms_in_the_cell": {"C": 62, "H": 12, "Si": 35}, "structure": {"method": "A learned potential's quench, last relaxed in r²SCAN+rVV10 by our DFT code.", "cubic_cell_side_angstrom": 10.694, "positions_angstrom": {"C": [[3.78, 4.84, 0.85], [3.94, 4.62, 10.01], [8.61, 2.74, 0.13], [4.58, 2.42, 6.57], [9.78, 3.97, 3.16], [7.97, 5.96, 0.18], [9.79, 4.58, 1.75], [9.51, 2.49, 6.14], [6.42, 0.67, 9.78], [9.34, 6.55, 0.52], [2.68, 7.46, 3.15], [9.93, 5.99, 1.71], [9.0, 10.48, 9.22], [10.34, 7.51, 4.9], [4.8, 1.92, 1.64], [6.6, 0.78, 4.84], [7.43, 7.15, 5.69], [6.65, 4.24, 5.57], [4.52, 8.07, 0.77], [1.07, 5.35, 8.25], [3.92, 7.0, 0.08], [0.13, 2.84, 6.29], [3.63, 6.41, 3.26], [7.94, 10.51, 2.91], [5.61, 9.63, 3.16], [2.47, 0.88, 4.45], [5.66, 6.27, 9.1], [9.2, 5.33, 10.21], [0.12, 6.83, 2.47], [5.62, 1.25, 2.57], [6.11, 0.05, 8.32], [1.66, 3.28, 2.07], [4.55, 6.05, 9.8], [7.43, 4.1, 2.96], [9.13, 1.86, 1.33], [1.03, 8.47, 0.12], [2.75, 6.15, 0.54], [6.47, 10.69, 2.26], [9.6, 7.82, 8.68], [7.12, 3.28, 0.1], [8.65, 4.81, 3.67], [4.88, 6.08, 2.55], [5.66, 1.61, 4.02], [7.98, 7.86, 8.58], [8.04, 0.87, 4.08], [8.79, 9.81, 0.04], [6.3, 5.34, 8.14], [6.06, 9.96, 4.7], [0.16, 10.1, 2.71], [8.19, 8.97, 3.31], [4.06, 3.65, 3.85], [6.05, 8.32, 0.63], [7.41, 2.56, 7.9], [4.71, 3.37, 9.55], [1.14, 9.89, 7.53], [8.73, 9.89, 6.46], [1.47, 5.0, 4.89], [9.21, 5.3, 6.86], [5.92, 6.65, 3.36], [5.07, 5.25, 1.51], [4.4, 5.74, 5.97], [9.55, 4.03, 0.32]], "H": [[1.26, 9.52, 0.31], [1.78, 9.43, 8.28], [10.2, 2.12, 1.42], [1.56, 8.17, 9.91], [1.3, 0.28, 7.56], [4.11, 2.83, 8.83], [3.81, 2.1, 7.29], [3.95, 6.5, 6.61], [1.45, 9.54, 6.55], [10.39, 7.98, 5.88], [5.2, 9.84, 5.36], [5.17, 10.18, 8.29]], "Si": [[10.05, 9.5, 7.89], [9.37, 0.03, 1.65], [6.91, 7.26, 10.03], [6.52, 3.74, 9.05], [6.82, 10.05, 0.43], [6.88, 4.73, 1.24], [5.25, 4.29, 6.77], [3.32, 5.12, 4.62], [10.04, 8.54, 3.29], [8.52, 2.51, 2.96], [10.07, 5.96, 8.54], [8.18, 3.67, 6.58], [7.66, 9.71, 8.05], [7.64, 6.46, 7.37], [3.97, 1.98, 4.77], [1.05, 6.66, 4.08], [6.21, 1.42, 6.9], [6.62, 8.13, 2.58], [1.63, 7.29, 1.48], [3.81, 9.07, 2.4], [3.52, 3.32, 2.07], [5.99, 3.5, 4.01], [0.84, 1.59, 5.01], [9.35, 0.73, 5.44], [9.85, 8.24, 10.49], [8.94, 6.18, 5.11], [0.83, 3.76, 0.57], [5.57, 2.11, 10.69], [1.94, 10.52, 3.08], [6.07, 6.1, 5.07], [8.19, 1.51, 9.33], [0.82, 3.56, 3.68], [0.6, 4.64, 6.64], [2.09, 5.01, 9.73], [7.64, 8.93, 5.16]]}}, "density": {"method": "It's an input.", "g_per_cm3": 2.36}, "pressure": {"method": "The static pressure at that density, in r²SCAN+rVV10 by our DFT code.", "known_error": "It was within 1.5 GPa of VASP's in 19 films. It depends on the quench, and isn't a prediction of a deposited film's stress.", "gpa": -5.0}, "thermal_conductivity": {"method": "Calculated by the harmonic theory of Allen and Feldman, in r²SCAN+rVV10 without spin, by our plane-wave PAW DFT code. That relaxed the cell's atoms again at its volume, to 0.003 eV/Å, and found its force constants by perturbation theory, at 500 eV and the k-point (¼, ¼, ¼). They were interpolated to 4×4×4 wavevectors, with the long-ranged forces of the Born charges. A mode's diffusivity sums its couplings to the others by the heat flux, and we gave that sum's delta function a Gaussian's standard deviation of 1.9 meV, which is four spacings of the lower half of the modes. The modes have Bose–Einstein statistics, and the structure is frozen at every temperature. Anharmonicity, the long free paths of sound waves, any electrons' heat and a film's interfaces are left out.", "known_error": "It failed its check, and can read far too low. For 17 films of silicon nitride, silicon and carbon at room temperature, it gave a median 0.7 of the measured value, and 0.4 to 1.0 for eight in ten. It told them apart no better than one constant does. Hydrogenated silicon came out at a third of the measured value, and a bulk diamond-like carbon at under a tenth. Three carbon films read 0.8 to 1.5 at room temperature, and 0.4 to 0.9 at 100 K.", "cautions": ["Some of these results are doubtful; see the notes after them."], "at_300_k_w_per_m_k": 1.0, "along_x_y_and_z_at_300_k_w_per_m_k": [0.962, 1.03, 1.01], "by_temperature_w_per_m_k": {"100 K": 0.4, "150 K": 0.633, "200 K": 0.8, "250 K": 0.918, "300 K": 1.0, "400 K": 1.11, "500 K": 1.16, "600 K": 1.2}, "notes_on_the_results": {"cautions": ["In this cell, halving or doubling the Gaussian changes the value at 100 K by 20%."]}}, "dielectric_response": {"method": "Perturbation theory in r²SCAN+rVV10 by our DFT code, on a shifted 2×2×2 mesh, with the ions' part from the harmonic modes at Γ. One soft mode can dominate that part in a cell.", "known_error": "These weren't checked against measurements, and defect levels in a quenched cell's gap can inflate them. In 16 cells the electronic constant was a median 7% above that of a method in VASP, and the static one 11%.", "electronic_dielectric_constant": 7.72, "static_dielectric_constant": 11.0, "mean_born_charges_e": {"C": -1.41, "H": 0.05, "Si": 2.48}}, "run_times": ["r²SCAN+rVV10 relaxation, perturbation theory with a field and Allen–Feldman sums in our DFT code (109 atoms): 884 s on 16 vCPUs (AMD EPYC)."]}